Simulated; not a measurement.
{"formula": "AgTaSe3", "space_group": "Cmcm", "property": "band gap", "method": {"name": "HSE06, without phonons or spin–orbit coupling, but for the values that name the coupling", "program": "dft", "known_error": "In our tests on nine compounds of Cu with an early transition metal, HSE06 was usually too wide, by 0.3 eV on average, and in two such oxides of Ag it was within 0.25."}, "notes": ["The change that spin–orbit coupling makes to the gap is from HSE06 made self-consistent with it.", "Coordinates of k are in the reciprocal axes of the conventional cell.", "The remaining notes are on the crystal's structure and ground state.", "r²SCAN puts Cu's and Ag's filled d levels too high, so such a compound's gap is typically 0.6 to 1.1 eV too narrow, and can close."], "caution": "Some of these results are doubtful; see the notes after them.", "structure": {"cell": {"a": 3.541, "b": 14.707, "c": 8.212}, "sites": [["Ag", "4a", 0, 0, 0], ["Ta", "4c", 0, 0.2624, 0.25], ["Se", "4c", 0, 0.898, 0.25], ["Se", "8f", 0, 0.3288, 0.5696]], "relaxed_in": "r²SCAN", "starting_structure": "a guess, made by putting other elements into another crystal's structure, and relaxing or resizing it with learned potentials"}, "values": {"band_gap_eV": 0.09, "gap_type": "indirect", "valence_top_at": "zone-boundary point k = (0, 1, 0)", "conduction_bottom_at": "Γ", "least_direct_gap_eV": 0.38, "least_direct_gap_at": "Γ", "band_gap_with_spin_orbit_eV": 0.05, "least_direct_gap_with_spin_orbit_eV": 0.26}, "ground_state": {"method": "r²SCAN", "program": "dft", "energy_above_hull_meV_per_atom": 40, "band_gap_eV": 0.0, "band_gap_with_spin_orbit_eV": 0.0, "magnetic_order": "none"}, "notes_on_the_results": {"notes": ["In so narrow a gap the coupling may have inverted the bands, which this calculation doesn't check."]}, "run_times": {"this_property": ["HSE06 single point with band energies, 8 runs (10 atoms): from 10 s (36 k-points, bands at 1 k-point) to 38 s (80 k-points, bands at 4 k-points) on 16 vCPUs (AMD EPYC), summing to 3.5 min.", "HSE06 single point, 3 runs (10 atoms): from 14 s (36 k-points) to 27 s (80 k-points) on 16 vCPUs (AMD EPYC), summing to 62 s.", "HSE06+SOC single point (10 atoms, 48 k-points): 1.9 min on 16 vCPUs (AMD EPYC).", "HSE06+SOC single point with band energies, 2 runs (10 atoms, 48 k-points, bands at 4 k-points): 1.9 to 2.7 min each on 32 vCPUs (AMD EPYC).", "Together these used 4.2 vCPU-hours."]}}